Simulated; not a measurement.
{"formula": "CsZnGaF6", "space_group": "Imma", "property": "refractive index and optical absorption", "method": {"name": "r²SCAN by independent particles, moved to HSE06's gap, without excitons, local fields, phonons or spin–orbit coupling", "program": "dft", "known_error": "In our tests on 54 crystals with direct gaps over 1.2 eV, it missed the refractive index measured below the gap by 3% on average, while Abbe numbers were about a quarter too high, and absorption near the edge was often only half the measured."}, "notes": ["The onsets rest on HSE06's gap, which is too narrow in such halides, and leave out excitons, which lower a real edge and so take back part of that error. In our tests on five, that gap lay from 1.5 eV under the measured edge of absorption to 0.3 above it.", "The remaining notes are on the crystal's structure and ground state.", "The gap of a halide in r²SCAN is typically 25 to 35% too narrow, by our tests."], "structure": {"cell": {"a": 7.255, "b": 7.326, "c": 10.336}, "sites": [["Cs", "4e", 0, 0.25, 0.6224], ["Zn", "4c", 0.25, 0.25, 0.25], ["Ga", "4a", 0, 0, 0], ["F", "4e", 0, 0.25, 0.3248], ["F", "4e", 0, 0.25, 0.9423], ["F", "16j", 0.1848, 0.0461, 0.1221]], "relaxed_in": "r²SCAN", "starting_structure": "a calculated one from the Alexandria database"}, "values": {"refractive_index_at_long_wavelengths": 1.47, "electronic_permittivity": 2.16, "refractive_index_at_589_nm": 1.48, "refractive_index_at_589_nm_by_polarisation": {"along a": 1.48, "along b": 1.47, "along c": 1.48}, "birefringence_at_long_wavelengths": 0.004, "birefringence_at_589_nm": 0.004, "abbe_number": 95, "onset_of_direct_absorption_at_1_per_μm_eV": 7.98, "onset_above_band_gap_eV": 1.48, "onset_of_direct_absorption_at_10_per_μm_eV": 8.71, "direct_absorption_at_589_nm_per_μm": 0, "efficiency_of_an_ideal_solar_cell_0.5_μm_thick_by_direct_absorption_percent": 0.0}, "ground_state": {"method": "r²SCAN", "program": "dft", "energy_above_hull_meV_per_atom": 0, "magnetic_order": "none"}, "notes_on_the_results": {"notes": ["Every transition is moved up by 1.69 eV, which makes the least direct gap 6.50 eV, as in HSE06. That is also its band gap.", "The transition across r²SCAN's least direct gap, at Γ, is forbidden or nearly so: its Kane energy 2|p|²/m is under 0.01 eV. The first transition at that point whose mean Kane energy is 1 eV or more lies 1.91 eV higher.", "Direct absorption that is under 1 per μm, but can still matter in a thick piece, begins at the least direct gap of 6.50 eV.", "The polarisations' onsets lie close together: their spread, from where one reaches 1 per μm to where all do, is 0.02 eV.", "Up to 14 eV, the mean ε₂, smoothed by 0.1 eV, has peaks of 1.0 at 10.7 eV and 1.3 at 12.4 eV."]}, "run_times": {"this_property": ["HSE06 single point with band energies (18 atoms, 3×3×3 k-mesh, bands at 2 k-points): 19 s on 16 vCPUs (Intel Xeon).", "r²SCAN single point with independent-particle optics (18 atoms, 72 k-points, 36-point k-mesh for the optics, 134 bands, k·p interpolation between the k-points): 53 s on 4 vCPUs (AMD EPYC).", "r²SCAN single point with independent-particle optics (18 atoms, 72 k-points, 1 k-point for the optics, 36 empty bands): 20 s on 4 vCPUs (AMD EPYC).", "Together these used 9.9 vCPU-minutes."]}}